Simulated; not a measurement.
{"formula": "BaPb2(BO3)2", "space_group": "P-3", "property": "orbital make-up of the electronic states", "method": {"name": "r²SCAN+rVV10, with Löwdin's projections of the states", "program": "our DFT code", "known_error": "In our tests on 61 crystals, our DFT code and VASP agreed within 0.05 eV on a centre and 1 point on a share nine times in ten, but another choice of orbitals often changes a share by 10 to 60% of itself, and typically moves a centre by 0.1 eV, or by 0.3 for an early metal's d and 0.7 for a metal's p."}, "notes": ["Our DFT code projects the states on free atoms' orbitals, made orthogonal by Löwdin's method, and our own script averages over energy, so counts and shares are approximate.", "A shell's centre is the mean energy of the middle 80% of its filled states, over all its element's atoms, and its marks are the means around their 10% and 90% points. Its count includes its share of the bonds, so a formally empty shell has one too.", "What a shell has below the lowest energy that is counted, as in the 2s bands of N, O and F, is left out, so its count can be short.", "Energies are from the valence-band top, and states are counted down to −12 eV, or −17 for Ba 5p and Pb 6s. A shell may have gaps between its marks, so its centre is a mean and needn't be a level. Weight in a distant band can pull a mark far out, and the centre too.", "The shares of the highest filled and the lowest empty state are means over any states that are degenerate with them. Those within 0.3 eV can differ, since a flatter band nearby can outweigh that state.", "The rest of the states lies in shells that aren't named, such as most elements' outer s, or in no orbital, as between the atoms. Most metals' empty p shells aren't projected on, so their neighbours' counts and shares take in part of that weight.", "The empty d shell of Ba is projected on for the shares, and not for the counts.", "The d shell of Ba is wide enough to take in part of the neighbours' states, so its weight in the filled states can be too high.", "These states are calculated without spin–orbit coupling, which would split Ba 5p and Pb 6p.", "The remaining notes are on the crystal's structure and ground state.", "The gap in r²SCAN+rVV10 is typically 20 to 30% too narrow, by our tests."], "values": {"filled_shells": {"Ba 5p": {"electrons_per_atom": 5.9, "centre_eV": -10.16, "lower_mark_eV": -10.2, "upper_mark_eV": -8.8}, "Pb 6s": {"electrons_per_atom": 1.7, "centre_eV": -5.5, "lower_mark_eV": -7.9, "upper_mark_eV": -0.5}, "Pb 6p": {"electrons_per_atom": 1.2, "centre_eV": -2.64, "lower_mark_eV": -5.2, "upper_mark_eV": -0.4}, "B 2p": {"electrons_per_atom": 1.1, "centre_eV": -4.01, "lower_mark_eV": -5.8, "upper_mark_eV": -2.6}, "O 2p": {"electrons_per_atom": 5.0, "centre_eV": -2.49, "lower_mark_eV": -5.9, "upper_mark_eV": -0.4}}, "shares_within_0.3_eV_of_the_valence_band_top_percent": {"O 2p": 78, "Pb 6s": 10, "Pb 6p": 8, "Ba 5d": 1, "the rest": 2}, "shares_within_0.3_eV_of_the_conduction_band_bottom_percent": {"Pb 6p": 67, "O 2p": 14, "Pb 6s": 3, "Ba 5d": 2, "B 2p": 1, "the rest": 12}, "shares_of_the_highest_filled_state_percent": {"O 2p": 73, "Pb 6s": 15, "Pb 6p": 9, "the rest": 3}, "shares_of_the_lowest_empty_state_percent": {"Pb 6p": 66, "O 2p": 9, "Ba 5d": 6, "Pb 6s": 5, "B 2p": 2, "the rest": 13}}, "structure": {"cell": {"a": 5.176, "c": 8.523}, "sites": [["Ba", "1a", 0, 0, 0], ["Pb", "2d", "1/3", "2/3", 0.349], ["B", "2d", "1/3", "2/3", 0.7925], ["O", "6g", 0.0517, 0.4194, 0.7964]], "relaxed_in": "r²SCAN+rVV10", "starting_structure": "a calculated one from the Alexandria database"}, "ground_state": {"method": "r²SCAN+rVV10", "program": "our DFT code", "energy_above_hull_meV_per_atom": 44, "magnetic_order": "none"}, "notes_on_the_results": {"notes": ["The highest energy at which Ba 5p holds most of the states is −10.06 eV, and the next band begins 1.80 eV above that."]}, "run_times": {"this_property": ["Our DFT code, r²SCAN+rVV10 single point with density of states, 2 runs (11 atoms, 108 k-points, 1,183-point k-mesh for the density of states): 18 to 22 s each on 16 vCPUs (Intel Xeon).", "Of these, the runs added for the analysis of the shells (methods run: r²SCAN+rVV10) used 4.8 vCPU-minutes.", "Of these, the runs added for the analysis of the band edges (methods run: r²SCAN+rVV10) used 5.9 vCPU-minutes.", "A calculation may also rest on runs that weren't added for it."]}}